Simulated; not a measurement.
{"formula": "Ca2Ni4SnAs3", "space_group": "P-4m2", "property": "plasma frequency and Fermi velocity", "method": {"name": "r²SCAN", "program": "The DFT code and BoltzTraP2 26.3.1", "known_error": "In our tests on 28 metals, its plasma frequencies missed the measured ones by 13% in the median and were mostly too high, most of all in the magnets Fe and FeSn, at 1.7 and 2.6 times the measured."}, "notes": ["BoltzTraP2 interpolated the bands from 765 irreducible k-points. The sums over the Fermi surface are at 300 K, without spin–orbit coupling. The plasma frequency is Drude's, unscreened. All electrons are taken to have one mean free path λ, which isn't calculated. Correlations that make electrons heavier are left out."], "values": {"plasma_frequency_eV": 4.26, "rms_fermi_velocity_1e5_m_per_s": 4.51, "resistivity_times_mean_free_path_1e-16_ohm_m2": 12.7, "lowest_plasma_frequency_eV": 3.77, "highest_plasma_frequency_eV": 4.49, "resistivity_times_mean_free_path_along_best_axis_1e-16_ohm_m2": 11.6, "resistivity_times_mean_free_path_along_worst_axis_1e-16_ohm_m2": 15.6}, "structure": {"cell": {"a": 4.131, "c": 9.912}, "sites": [["Ca", "2g", 0, 0.5, 0.2349], ["Ni", "1a", 0, 0, 0], ["Ni", "1b", 0.5, 0.5, 0], ["Ni", "2g", 0, 0.5, 0.6402], ["Sn", "1c", 0.5, 0.5, 0.5], ["As", "1d", 0, 0, 0.5], ["As", "2g", 0, 0.5, 0.8751]], "relaxed_in": "r²SCAN", "starting_structure": "a calculated one from the Alexandria database"}, "ground_state": {"method": "r²SCAN", "program": "dft", "energy_above_hull_meV_per_atom": 59, "magnetic_order": "none"}, "notes_on_the_results": {"notes": ["The plasma frequency is 4.49 eV in the ab plane and 3.77 along c, with a root mean square of 4.26. On their own k-mesh, these sums have 0.58 states per eV and atom at the Fermi level.", "The resistivity times λ is 11.6 × 10⁻¹⁶ Ω m² in the ab plane and 15.6 along c, with a harmonic mean of 12.7."]}, "run_times": {"this_property": ["r²SCAN single point with band energies (10 atoms, 256 k-points, bands at 56 k-points): 25 s on 4 vCPUs (AMD EPYC).", "r²SCAN single point with band energies, 6 runs (10 atoms, 256 k-points): from 17 s (bands at 126 k-points) to 30 s (bands at 765 k-points) on 16 vCPUs (AMD EPYC), summing to 2.5 min.", "BoltzTraP2, band interpolation and Boltzmann transport, 4 runs (10 atoms, 6 bands): from 4 s (56 irreducible k-points) to 10 s (765 irreducible k-points) on 4 vCPUs (AMD EPYC), summing to 25 s.", "Together these used 44 vCPU-minutes."]}}